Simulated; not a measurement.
{"conductor": "TiSi2 (C54)", "space_group": "Fddd", "boundary": "(131) twin boundary", "disorientation_deg": 67, "guest": "Co in place of Si", "series": ["The resistance that guests add to the (131) twin boundary of TiSi2 (C54)", "The resistance that Co adds to conductors' grain boundaries"], "method": "Landauer transmission at zero bias between two semi-infinite perfect crystals, from plane-wave PAW DFT in our DFT code, in r²SCAN, PBEsol and LAK (the meta-GGA of Lebeda, Aschebrock and Kümmel), all on one structure. The junction's potential comes from a slab of 132 atoms, with about 15 Å or more of each crystal, k-points that span 38 Å or more, a Gaussian smearing of 0.1 eV and no search for lower electronic states. Each crystal's potential comes from a bulk run of its own. The plane waves fade out smoothly around 510 eV in r²SCAN, 390 eV in PBEsol and 570 eV in LAK. The conductance per area, G, is averaged over the electrons' energies at 300 K, with the atoms at rest, and is summed over 825 inequivalent k-points in r²SCAN, which the program refined. With G₁ and G₂ the perfect crystals' ballistic conductances, the specific resistance is 1/G − (1/G₁ + 1/G₂)/2, a formula that takes the arriving electrons' directions to be randomised. 1 fΩ m² is 10⁻¹⁵ Ω m². Those sizes and methods are of the cell with 2.74 guests per nm². The clean boundary has the same cutoffs, in its own repeat.", "structure_found_by": "The clean boundary is flat, ordered and at 0 K. 1,175 trials on interatomic potentials, ranked by the learned potential PET-MAD, proposed its forms, at the crystal's own composition. r²SCAN relaxed the best in a periodic bicrystal, whose boundaries are about 14 Å apart, and this is the lowest that ended soundly, or the simplest that ties with it. It was then set between two perfect crystals at r²SCAN's lattice, which were held at the offset of that bicrystal's grains, and r²SCAN relaxed the 21 Å between them again, in a slab with about 7 Å or more of each. At 1.37 guests per nm², a learned potential proposed the guest's sites, r²SCAN relaxed 6 of them, and the lowest sound one was taken. Each denser cell starts from that site in a smaller repeat, with no new search, so it needn't be the lowest form at its coverage, and whether it would form wasn't calculated. Every cell was relaxed as a bicrystal with guests at one of its two boundaries, whose grains could part and slide, and then between perfect crystals as the clean one was. The guests are an ordered array, and not a random one. The dilute guest had no moment over 0.1 μB, so no cell has spin.", "tests": "On 15 ordered grain boundaries in 11 conductors, 25 Å of each crystal in the slab changed the resistance by at most 0.5%. Relaxing a region about 10 Å thicker around each of those boundaries changed its resistance by at most 2%. As a second code, SIESTA with TBtrans repeated 200 of our smaller ordered boundaries in PBEsol, on the same structures and by the same formula. Of those, 95 had a guest, and 183 were drawn at random. It gave no result on 2 more. Our DFT code's whole resistance differed from SIESTA's by a median 1.3%, and by at most 20%. In seven null tests, in which the guest was the host's own atom in a shaken supercell, the resistance came within 1.5% of the clean boundary's, and our margin for a real change is twice that. Without the refined run, what the guests add in the main method moved by a median 0.2% of the clean boundary's resistance, and by at most 3%, in 51 cells of 19 cases. A null test at copper's coherent twin was then 3.6% off, so without that run the margin is 7% at a boundary that reflects under a tenth.", "lab_check": "We found no usable measurement of what a known amount of an impurity adds to a boundary's resistance. On elemental metals' clean boundaries this method missed its lab check, as in earlier studies, since real polycrystals resisted up to several times as much.", "the_dilute_site": {"about": "A negative energy favours the boundary over the guest's lowest such site in the bulk. In 20 tests, twice the area moved such an energy by about 0.04 eV on average (3 to 6% of the mean size), and by 0.2 eV at most. The lab check above isn't of these energies.", "sort": "in place of Si", "distance_from_the_boundary's_plane_A": 0.47, "segregation_energy_eV": {"r²SCAN": -1.22, "PBEsol": -1.48, "RPBE": -1.29}}, "by_coverage": [{"guests_per_nm2": 1.37, "guests'_spacing_along_their_rows_and_between_those_A": [8.3, 8.8], "doubts": ["Some of these results are doubtful; see the notes after them."], "results": {"r²SCAN": {"specific_resistance_fOhm_m2": 1.95, "conductance_per_fOhm_m2": 0.2816, "perfect_crystal's_ballistic_conductance_per_fOhm_m2": 0.624, "percent_of_channels_reflected": 54.9, "program's_estimate_of_the_k_sum's_error_in_the_conductance_percent": 0.8}, "PBEsol": {"specific_resistance_fOhm_m2": 1.94, "conductance_per_fOhm_m2": 0.2822, "perfect_crystal's_ballistic_conductance_per_fOhm_m2": 0.623, "percent_of_channels_reflected": 54.7, "program's_estimate_of_the_k_sum's_error_in_the_conductance_percent": 0.7}, "LAK": {"specific_resistance_fOhm_m2": 1.92, "conductance_per_fOhm_m2": 0.2847, "perfect_crystal's_ballistic_conductance_per_fOhm_m2": 0.628, "percent_of_channels_reflected": 54.7, "program's_estimate_of_the_k_sum's_error_in_the_conductance_percent": 0.8}}, "clean_boundary's_specific_resistance_fOhm_m2": {"r²SCAN": 1.94, "PBEsol": 1.92, "LAK": 1.91}, "added_resistance_fOhm_m2": {"r²SCAN": 0.01, "PBEsol": 0.02, "LAK": 0.01}, "added_as_percent_of_the_clean": {"r²SCAN": 0, "PBEsol": 1, "LAK": 1}, "agreement": "The change is within our margin of 3% in every method.", "in_r²SCAN": {"guest's_neighbours_within_1.25_times_its_shortest_bonds_A": {"Si": [2.32, 2.36, 2.38, 2.41, 2.42], "Ti": [2.46, 2.63, 2.74]}, "widening_over_the_clean_boundary_A": -0.06, "grains'_slide_from_the_start_A": 0.1, "largest_change_in_a_distance_under_3.5_A_from_the_start_A": 0.06, "guest's_Bader_charge_e": -0.69}, "notes_on_the_results": {"doubts": ["In r²SCAN and PBEsol and LAK this cell or the clean one lacks the second, refined self-consistent run, so their difference is less sure."]}}, {"guests_per_nm2": 2.74, "guests'_spacing_along_their_rows_and_between_those_A": [4.9, 7.5], "doubts": ["Some of these results are doubtful; see the notes after them."], "results": {"r²SCAN": {"specific_resistance_fOhm_m2": 2.04, "conductance_per_fOhm_m2": 0.2747, "perfect_crystal's_ballistic_conductance_per_fOhm_m2": 0.624, "percent_of_channels_reflected": 56.0, "program's_estimate_of_the_k_sum's_error_in_the_conductance_percent": 0.7}, "PBEsol": {"specific_resistance_fOhm_m2": 2.01, "conductance_per_fOhm_m2": 0.2763, "perfect_crystal's_ballistic_conductance_per_fOhm_m2": 0.623, "percent_of_channels_reflected": 55.7, "program's_estimate_of_the_k_sum's_error_in_the_conductance_percent": 0.7}, "LAK": {"specific_resistance_fOhm_m2": 2.01, "conductance_per_fOhm_m2": 0.2776, "perfect_crystal's_ballistic_conductance_per_fOhm_m2": 0.629, "percent_of_channels_reflected": 55.8, "program's_estimate_of_the_k_sum's_error_in_the_conductance_percent": 0.7}}, "clean_boundary's_specific_resistance_fOhm_m2": {"r²SCAN": 1.94, "PBEsol": 1.92, "LAK": 1.91}, "added_resistance_fOhm_m2": {"r²SCAN": 0.1, "PBEsol": 0.09, "LAK": 0.1}, "added_as_percent_of_the_clean": {"r²SCAN": 5, "PBEsol": 5, "LAK": 5}, "agreement": "All 3 methods with a value have it raise the resistance, by 5%.", "in_r²SCAN": {"guest's_neighbours_within_1.25_times_its_shortest_bonds_A": {"Si": [2.38, 2.41, 2.44, 2.44, 2.5, 2.85], "Ti": [2.49, 2.65, 2.79]}, "widening_over_the_clean_boundary_A": -0.05, "grains'_slide_from_the_start_A": 0.26, "largest_change_in_a_distance_under_3.5_A_from_the_start_A": 0.34, "guest's_Bader_charge_e": -0.58}, "notes_on_the_results": {"doubts": ["In r²SCAN and PBEsol and LAK this cell or the clean one lacks the second, refined self-consistent run, so their difference is less sure."]}}], "the_boundary": {"about": "In r²SCAN, for the clean boundary in the periodic bicrystal. A bond joins unlike atoms within 3.47 Å. An atom is disturbed if its neighbours lie, as a root mean square, over a tenth of the shortest bond from their places in either grain.", "lattice_constants_A": [4.779, 8.228, 8.521], "energy_J_m2": 0.543, "excess_volume_A3_per_A2": -0.03, "repeat's_area_A2": 36.6, "the_boundary's_plane_is": "no mirror or glide plane", "disturbed_atoms_per_nm2": 32.8, "net_bonds_missing_per_nm2": 2.7, "shortest_distances_A": {"bicrystal": {"Si–Si": 2.42, "Si–Ti": 2.49, "Ti–Ti": 3.11}, "bulk": {"Si–Si": 2.52, "Si–Ti": 2.55, "Ti–Ti": 3.19}}}, "structure_at_2.74_guests_per_nm2": {"guest's_place_among_the_atoms_between_counted_from_0": 30, "repeat_in_the_plane_A": [[4.885, 0.0, 0.0], [1.3787, 7.4844, 0.0]], "lower_crystal": {"fills_the_heights_below_A": 2.971, "vectors_A": [[-4.885, 0.0, 0.0], [-1.3787, -7.4844, 0.0], [-2.5475, -3.482, 2.2912]], "atoms_A": [["Ti", 2.5, 3.425, 12.422], ["Ti", 3.774, 4.035, 9.558], ["Si", 5.047, 3.91, 5.577], ["Si", 5.047, 5.38, 7.811], ["Si", 3.774, 2.508, 7.238], ["Si", 3.774, 5.561, 11.878]]}, "atoms_between_A": [["Si", 3.878, 4.86, 3.234], ["Ti", 5.049, 2.385, 3.257], ["Si", 2.708, 7.392, 3.291], ["Si", 1.435, 5.995, 4.952], ["Ti", 2.605, 3.515, 4.982], ["Si", 3.772, 1.043, 5.009], ["Si", 1.33, 1.378, 5.52], ["Ti", 3.878, 6.384, 5.545], ["Si", 5.049, 3.91, 5.573], ["Si", 3.773, 2.511, 7.236], ["Ti", 0.056, 0.034, 7.272], ["Si", 2.603, 5.043, 7.296], ["Si", 5.049, 5.38, 7.813], ["Ti", 1.329, 2.909, 7.845], ["Si", 2.498, 0.427, 7.867], ["Si", 2.606, 6.501, 9.529], ["Ti", 3.777, 4.037, 9.559], ["Si", 4.947, 1.553, 9.583], ["Si", 2.504, 1.904, 10.085], ["Ti", 5.051, 6.898, 10.125], ["Si", 1.33, 4.424, 10.175], ["Ti", 1.255, 0.558, 11.844], ["Si", 4.903, 3.035, 11.926], ["Si", 3.777, 5.605, 11.939], ["Si", 3.7, 0.899, 12.335], ["Si", 1.36, 5.893, 12.389], ["Ti", 2.457, 3.424, 12.423], ["Ti", 4.902, 4.633, 14.136], ["Si", 3.745, 7.043, 14.141], ["Si", 1.047, 2.101, 14.144], ["Co", 6.218, 7.409, 14.228], ["Ti", 3.502, 1.965, 14.721], ["Si", 2.447, 4.546, 14.757], ["Ti", 1.241, 0.777, 16.379], ["Si", 3.763, 5.772, 16.387], ["Si", 4.892, 3.242, 16.466], ["Si", 3.696, 0.325, 16.809], ["Ti", 1.309, 5.386, 16.899], ["Si", 2.451, 2.941, 16.957], ["Si", 4.898, 1.752, 18.63], ["Si", 2.571, 6.717, 18.686], ["Ti", 3.737, 4.236, 18.708], ["Si", 5.016, 6.375, 19.195], ["Ti", 2.461, 1.373, 19.214], ["Si", 1.293, 3.842, 19.269], ["Si", 2.566, 5.246, 20.923], ["Ti", 4.901, 0.23, 20.949], ["Si", 3.731, 2.705, 20.985], ["Si", 1.287, 2.371, 21.491], ["Ti", 5.004, 4.847, 21.52], ["Si", 3.838, 7.327, 21.544], ["Si", 3.731, 1.238, 23.213], ["Ti", 2.566, 3.717, 23.241], ["Si", 1.394, 6.193, 23.266]], "upper_crystal": {"fills_the_heights_above_A": 23.528, "vectors_A": [[4.885, 0.0, 0.0], [1.3787, 7.4844, 0.0], [2.5475, 3.482, 2.2912]], "atoms_A": [["Ti", 3.838, 4.325, 26.105], ["Ti", 2.564, 3.715, 23.241], ["Si", 1.29, 3.84, 19.26], ["Si", 1.29, 2.37, 21.494], ["Si", 2.564, 5.241, 20.922], ["Si", 2.564, 2.189, 25.561]]}}, "run_times": ["r²SCAN relaxation between two leads, in our DFT code (90 atoms): 16 s on one H200.", "r²SCAN relaxation of a bicrystal and its third vector, in our DFT code, 2 runs (144 atoms): 222 to 230 s each on 32 vCPUs (AMD EPYC 9755).", "r²SCAN relaxation between two leads, in our DFT code, 2 runs (90 to 180 atoms): 146 to 578 s each on 32 vCPUs (AMD EPYC 9755, Intel Xeon).", "r²SCAN transmission in our DFT code, 2 runs (132 to 264 atoms): 1,728 to 4,486 s each on 32 vCPUs (Intel Xeon).", "PBEsol transmission in our DFT code, 3 runs (132 to 264 atoms): 814 to 2,285 s each on 32 vCPUs (AMD EPYC, AMD EPYC 9755).", "LAK transmission in our DFT code, 3 runs (132 to 264 atoms): 1,927 to 8,370 s each on 32 vCPUs (AMD EPYC, Intel Xeon).", "r²SCAN transmission in our DFT code (132 atoms): 107 s on one H100.", "r²SCAN relaxation of a bicrystal and its third vector, in our DFT code, 2 runs (72 atoms): 97 to 135 s each on 16 vCPUs (AMD EPYC, Intel Xeon)."]}